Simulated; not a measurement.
{"material": "amorphous Si₅₀N₃₈H₁₂ at 2.346 g/cm³", "family": "covalent amorphous films", "design": {"base": "Si", "second": "H", "second_percent": 12, "third": "N", "third_percent": 38, "fourth": null, "fourth_percent": 0, "packing": 87}, "nominal_atomic_percent": {"H": 12.0, "N": 38.0, "Si": 50.0}, "method": "One cell of this glass, which learned potentials quenched from the melt and DFT then relaxed. One cell's values scatter about the glass's. Springs hindered gas molecules from forming while it was hot, and where there is Si they also hinder any O from bonding to C or H. The density is an input. So fast a quench leaves far more dangling bonds than a real film has, and the composition may really crystallise or unmix. VASP then calculated the cells in r²SCAN+rVV10 at one k-point, without spin. A cell counts as relaxed if no force is over 0.15 eV/Å. A learned potential proposes how the ions follow a strain or a field, and directions in which it slides are pinned. That can leave one cell's modulus a fifth too high. The moduli are Voigt's averages, an upper bound. Neighbours are counted within 0.4 Å of the sum of their covalent radii but not across four-membered rings, and their means are over the atoms other than hydrogen. The mean bond length averages each kind of bond's median, and leaves out bonds to hydrogen. The formation energy is from the elements' crystals and molecules, whose runs had their own cutoff and k-meshes, with no correction. The electrons' responses are plain r²SCAN's. The spectrum is of independent electrons on a finer mesh, with the empty bands raised by HSE06's shift. The index is at 633 nm, from ε∞ in a finite field, with that spectrum's dispersion. A defect's absorption can pull a cell's index below √ε∞.", "check_against_measurements": {"summary": "Against measurements on deposited films, at their measured densities, this method's mean error, and its root-mean-square error in a change, were: Young's modulus 15% high and 31% (9 cases, and 4 with no value); index 31% high and 76% (10 cases, and 7 with no value); dielectric constant κ 4% low and 23% (13 cases, and 1 with no value). Over amorphous materials of all sorts, they were 1% high and 2% for 50 bond lengths, and 1% high and 13% for 53 coordination numbers. The index did no better than predicting no change. No formation energy or thermal conductivity was compared.", "properties": {"Young's modulus": {"bar": "missed, with an error in a change of 31%, against a bar of 22% and 143% for predicting no change", "least_change_taken_as_resolved": "37%"}, "dielectric constant κ": {"bar": "missed, with an error in a change of 23%, against a bar of 15% and 40% for predicting no change", "least_change_taken_as_resolved": "27%"}, "mean bond length": {"bar": "missed, with an error in a change of 2.7% among films, against a bar of 2% and 22% for predicting no change", "least_change_taken_as_resolved": "4%"}, "mean coordination number": {"bar": "missed, with an error in a change of 13% (15% among films), against a bar of 10% and 69% for predicting no change", "least_change_taken_as_resolved": "17%"}}, "failed": {"refractive index": "an error in a change of 76%, against a bar of 3.5% and 18% for predicting no change"}}, "atoms_in_the_cell": {"H": 13, "N": 41, "Si": 54}, "density_g_per_cm3": 2.346, "youngs_modulus_gpa": 149.015, "mean_coordination": 3.558, "mean_bond_length_angstrom": 1.929, "formation_energy_ev_per_atom": -0.612, "pressure_gpa": -3.339, "bulk_modulus_gpa": 90.502, "shear_modulus_gpa": 60.794, "failures": [], "structure_from_the_learned_potential": {"cubic_cell_side_angstrom": 11.42, "positions_angstrom": {"H": [[1.034, 9.552, 0.86], [6.448, 5.746, 5.441], [7.383, 5.348, 8.845], [3.331, 3.728, 1.011], [0.502, 9.449, 5.711], [10.371, 4.862, 5.763], [10.087, 6.281, 7.452], [2.685, 1.746, 8.037], [1.247, 5.323, 0.952], [1.156, 7.078, 10.428], [4.596, 3.145, 7.091], [4.144, 0.347, 6.242], [9.14, 0.565, 3.803]], "N": [[5.27, 8.517, 5.355], [2.062, 1.992, 2.603], [0.376, 6.443, 4.24], [1.207, 8.734, 5.845], [2.034, 8.408, 3.127], [5.454, 5.619, 5.295], [4.637, 7.11, 3.1], [4.482, 8.983, 10.28], [3.892, 3.706, 3.665], [1.146, 4.59, 9.887], [11.237, 3.5, 3.743], [2.856, 11.29, 1.106], [8.552, 2.983, 2.26], [1.614, 6.86, 7.889], [0.593, 0.687, 0.457], [2.131, 2.595, 7.917], [3.504, 9.101, 7.688], [9.269, 1.303, 0.012], [2.978, 7.81, 0.908], [9.786, 5.403, 2.526], [6.98, 5.505, 2.554], [5.602, 6.991, 0.446], [5.628, 7.096, 7.952], [7.144, 9.27, 11.115], [5.805, 3.139, 1.812], [2.122, 10.606, 9.807], [2.984, 6.853, 5.37], [8.519, 6.911, 0.603], [0.208, 0.491, 3.298], [4.13, 3.255, 6.188], [3.542, 6.331, 9.852], [7.309, 10.004, 3.669], [4.602, 9.733, 2.693], [10.942, 3.419, 0.762], [9.092, 7.623, 3.339], [6.612, 3.322, 4.464], [1.908, 2.088, 5.103], [11.376, 2.049, 9.647], [2.599, 2.01, 10.492], [1.554, 4.628, 6.072], [11.271, 7.487, 1.561]], "Si": [[10.243, 8.621, 9.798], [4.548, 11.013, 1.477], [10.761, 0.646, 8.694], [1.366, 8.283, 1.504], [8.701, 0.716, 9.866], [10.152, 3.761, 2.325], [2.556, 5.907, 6.764], [0.651, 10.056, 8.974], [1.85, 6.177, 9.49], [5.565, 9.833, 4.171], [10.267, 6.979, 0.132], [4.343, 2.177, 10.379], [8.939, 9.254, 6.487], [5.3, 0.298, 9.37], [9.356, 7.482, 7.946], [5.577, 3.808, 9.273], [4.095, 7.479, 11.036], [1.634, 7.632, 4.602], [0.204, 4.873, 11.407], [8.795, 9.128, 4.122], [8.392, 6.39, 2.25], [5.752, 1.7, 0.883], [6.954, 1.901, 8.694], [0.187, 4.837, 4.97], [4.348, 4.074, 2.014], [5.046, 3.998, 4.932], [10.392, 11.075, 4.184], [2.101, 0.422, 11.034], [5.613, 10.081, 11.025], [5.427, 6.098, 1.949], [7.207, 6.843, 8.793], [7.13, 7.507, 11.124], [10.653, 6.807, 3.027], [8.114, 1.545, 1.251], [7.641, 0.788, 6.744], [6.697, 1.591, 4.783], [0.796, 2.091, 3.809], [3.643, 8.323, 2.443], [1.466, 2.91, 9.459], [4.61, 7.006, 4.798], [3.211, 2.099, 3.886], [10.893, 1.886, 11.339], [3.652, 10.013, 9.164], [9.907, 0.084, 6.51], [2.377, 3.148, 6.331], [1.812, 8.587, 7.454], [5.161, 8.625, 7.146], [8.179, 9.887, 9.836], [7.04, 10.061, 7.631], [1.434, 0.56, 1.952], [7.705, 0.231, 3.169], [4.689, 0.502, 4.862], [7.071, 3.753, 2.809], [4.462, 5.804, 8.391]]}}, "structure_relaxed_by_dft": {"cubic_cell_side_angstrom": 11.42, "positions_angstrom": {"H": [[0.967, 9.551, 0.818], [6.444, 5.763, 5.475], [7.504, 5.336, 8.602], [3.312, 3.677, 1.051], [0.452, 9.418, 5.718], [10.353, 4.848, 5.758], [10.116, 6.312, 7.43], [2.736, 1.759, 8.061], [1.238, 5.324, 0.995], [1.108, 7.083, 10.433], [4.606, 3.189, 7.132], [4.225, 0.371, 6.315], [9.117, 0.672, 3.933]], "N": [[5.255, 8.506, 5.343], [2.105, 1.971, 2.618], [0.385, 6.424, 4.222], [1.178, 8.719, 5.835], [2.008, 8.408, 3.107], [5.458, 5.623, 5.278], [4.614, 7.099, 3.081], [4.461, 9.005, 10.26], [3.92, 3.682, 3.684], [1.156, 4.581, 9.909], [11.25, 3.498, 3.737], [2.828, 11.253, 1.097], [8.555, 2.964, 2.259], [1.608, 6.86, 7.889], [0.587, 0.698, 0.445], [2.155, 2.591, 7.932], [3.497, 9.082, 7.655], [9.236, 1.34, 11.396], [2.963, 7.84, 0.895], [9.782, 5.391, 2.52], [6.967, 5.506, 2.541], [5.586, 7.026, 0.447], [5.622, 7.073, 7.949], [7.128, 9.237, 11.048], [5.809, 3.142, 1.842], [2.124, 10.614, 9.761], [2.975, 6.851, 5.358], [8.508, 6.907, 0.592], [0.203, 0.52, 3.269], [4.154, 3.258, 6.217], [3.525, 6.354, 9.85], [7.299, 10.01, 3.696], [4.59, 9.731, 2.707], [10.938, 3.416, 0.758], [9.097, 7.622, 3.323], [6.644, 3.325, 4.482], [1.937, 2.082, 5.11], [11.391, 2.044, 9.635], [2.617, 1.992, 10.502], [1.554, 4.614, 6.062], [11.263, 7.466, 1.54]], "Si": [[10.236, 8.631, 9.79], [4.53, 11.005, 1.486], [10.764, 0.638, 8.698], [1.346, 8.295, 1.477], [8.663, 0.747, 9.824], [10.15, 3.747, 2.323], [2.551, 5.899, 6.761], [0.643, 10.039, 8.974], [1.834, 6.181, 9.496], [5.546, 9.829, 4.186], [10.249, 6.976, 0.117], [4.374, 2.164, 10.406], [8.963, 9.269, 6.484], [5.311, 0.285, 9.331], [9.351, 7.494, 7.917], [5.698, 3.964, 9.622], [4.08, 7.51, 11.026], [1.622, 7.629, 4.589], [0.214, 4.875, 0.006], [8.787, 9.12, 4.122], [8.389, 6.379, 2.237], [5.73, 1.671, 0.951], [6.874, 1.97, 8.696], [0.181, 4.829, 4.971], [4.345, 4.061, 2.027], [5.069, 3.99, 4.951], [10.381, 11.104, 4.144], [2.092, 0.404, 11.013], [5.604, 10.093, 11.013], [5.41, 6.091, 1.923], [7.206, 6.794, 8.754], [7.118, 7.47, 11.088], [10.656, 6.791, 3.013], [8.116, 1.526, 1.262], [7.632, 0.784, 6.782], [6.723, 1.599, 4.797], [0.827, 2.1, 3.815], [3.626, 8.325, 2.436], [1.494, 2.9, 9.478], [4.597, 6.997, 4.778], [3.249, 2.071, 3.901], [10.877, 1.89, 11.319], [3.66, 10.023, 9.111], [9.924, 0.086, 6.497], [2.397, 3.142, 6.344], [1.797, 8.574, 7.443], [5.165, 8.602, 7.138], [8.177, 9.909, 9.809], [7.031, 10.046, 7.613], [1.438, 0.576, 1.929], [7.727, 0.222, 3.193], [4.725, 0.496, 4.913], [7.082, 3.756, 2.821], [4.481, 5.759, 8.438]]}}, "run_times": ["melt and quenches on learned NEPs in LAMMPS, and an anneal on PET-MAD-S 1.6, 6 runs (108 atoms): 5,498 to 7,495 s each on 4 vCPUs (AMD EPYC).", "r²SCAN+rVV10 relaxation in VASP, 6 runs (108 atoms): 571 to 937 s each on 16 vCPUs (AMD EPYC).", "r²SCAN response to a field in VASP, 4 runs (108 atoms): 773 to 3,025 s each on 16 vCPUs (AMD EPYC, Intel Xeon).", "r²SCAN response to a field in VASP (again, by damped steps, as the Born charges had missed their sum rule), 4 runs (108 atoms): 2,903 to 6,522 s each on 16 vCPUs (AMD EPYC).", "r²SCAN+rVV10 force constants in VASP, 4 runs (108 atoms): 660 to 819 s each on 16 vCPUs (AMD EPYC).", "r²SCAN+rVV10 elastic constants in VASP, 6 runs (108 atoms): 710 to 1,571 s each on 16 vCPUs (AMD EPYC, Intel Xeon).", "HSE06 levels in VASP, 4 runs (108 atoms): 100 to 161 s each on 16 vCPUs (AMD EPYC, Intel Xeon).", "r²SCAN optical spectrum in VASP, 4 runs (108 atoms): 405 to 542 s each on 16 vCPUs (AMD EPYC, Intel Xeon)."]}